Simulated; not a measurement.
{"formula": "Ba2GaN", "space_group": "Pnma", "property": "Bader charges", "method": {"name": "r²SCAN+rVV10, with Bader's analysis of the density", "program": "our DFT code", "known_error": "In our tests on over 100 crystals, our DFT code's and VASP's mean charges of an element differed by 0.01 e in the median, and by about 0.3 e at most, in perchlorates, where our DFT code's match a calculation with all the electrons."}, "notes": ["Sites are numbered by element in the order of the structure's list, and are given only where an element's atoms differ by 0.05 e or more.", "A Bader charge is not an oxidation state: in a salt it's usually smaller, and in an alloy it also counts how the atoms share the space.", "Our own script averages the atoms' charges, and gives any maximum of the density on a bond between two like atoms of a non-metal or metalloid to those atoms.", "Electrons between the atoms, as in an electride, count as an atom's unless the density has a maximum there."], "values": {"mean_charges_e": {"Ba": 1.17, "Ga": -0.64, "N": -1.7}, "charges_of_unlike_sites_e": {"Ba1": 1.14, "Ba2": 1.2}, "mean_basin_volumes_Å3": {"Ba": 29.6, "Ga": 36.7, "N": 17.5}}, "structure": {"cell": {"a": 7.659, "b": 5.71, "c": 10.379}, "sites": [["Ba", "4c", 0.036, 0.25, 0.2096], ["Ba", "4c", 0.1553, 0.25, 0.5731], ["Ga", "4c", 0.2181, 0.25, 0.91], ["N", "4c", 0.3416, 0.25, 0.0682]], "relaxed_in": "r²SCAN+rVV10", "starting_structure": "a calculated one from the Alexandria database"}, "ground_state": {"method": "r²SCAN+rVV10", "program": "our DFT code", "energy_above_hull_meV_per_atom": 22, "magnetic_order": "none"}, "run_times": {"this_property": ["Our DFT code, r²SCAN+rVV10 single point with Bader charges (16 atoms, 210 k-points): 23 s on 16 vCPUs (AMD EPYC)."]}}